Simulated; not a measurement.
{"formula": "Ca5MgIn6", "space_group": "Immm", "property": "surface energy and work function", "of": {"face": "(1 0 0)", "termination": "Ca5MgIn6, with Ca5MgIn6 at 2.71 Å beneath it as cut"}, "method": {"name": "r²SCAN on a slab", "program": "dft", "known_error": "In our r²SCAN tests, work functions were 0.2 eV too low on average and up to 0.7 (37 faces of 16 crystals), and five elements' mean surface energies within 21% of measurement; compounds' are untested."}, "notes": ["The surface stress is rough: in our test on one face of a metal, it went from 0.8 to 1.9 N/m with the mesh and the thickness.", "The cut breaks 16.6 Ca–In (3.21 to 3.44 Å), 6.6 Ca–Ca (3.74 to 3.76 Å), 6.6 In–In (3.72 Å) and 3.3 Mg–In (3.16 Å) bonds per nm², for the two new faces together.", "The slab is bare and stoichiometric. A learned potential (PET-OMat) chose its cut and starting positions, from which r²SCAN relaxed it, with its middle held. A reconstruction may have been missed, and no other thickness was tried."], "values": {"surface_energy_J_per_m2": 0.66, "work_function_eV": 3.48, "tensile_surface_stress_averaged_over_directions_N_per_m": 0.6, "outer_atoms_move_out_from_slab_middle_A": {"Ca": {"least": 0.0, "greatest": 0.11}, "Mg": -0.08, "In": {"least": -0.21, "greatest": 0.08}}}, "structure": {"cell": {"a": 5.422, "b": 7.499, "c": 16.105}, "sites": [["Ca", "2a", 0, 0, 0], ["Ca", "4i", 0, 0, 0.321], ["Ca", "4j", 0.5, 0, 0.1614], ["Mg", "2d", 0.5, 0, 0.5], ["In", "4h", 0, 0.2173, 0.5], ["In", "8l", 0, 0.2751, 0.1577]], "relaxed_in": "r²SCAN", "starting_structure": "a calculated one from the Alexandria database", "slab": {"atoms": 48, "thickness_A": 10.8, "surface_cell": {"a": 7.5, "b": 16.1, "gamma": 90.0}}}, "ground_state": {"method": "r²SCAN", "program": "dft", "energy_above_hull_meV_per_atom": 31, "magnetic_order": "none"}, "run_times": {"this_property": ["The learned potential PET-OMat, first guess at the structure, which DFT may not use (12 atoms): 9 s on 4 vCPUs (AMD EPYC).", "The learned potential PET-OMat, screening and relaxations of candidate slabs, 3 runs (at most 112 atoms): from 40 s (1 face) to 3.9 min (15 faces) on 16 vCPUs, summing to 5.3 min.", "r²SCAN relaxation in a fixed cell, 4 runs (cell with vacuum): from 25 s (24 atoms, 35 k-points, 5 steps) to 4.5 min (48 atoms, 16 k-points, 9 steps) on 16 vCPUs (Intel Xeon), summing to 6.4 min.", "r²SCAN single point, 8 runs: from 28 s (24 atoms, 80 k-points, cell with vacuum) to 2.9 min (48 atoms, 32 k-points, cell with vacuum) on 16 vCPUs, summing to 9.9 min.", "Together these used 5.8 vCPU-hours.", "These runs were for 4 cuts of its faces together."]}}